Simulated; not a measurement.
{"material": "amorphous Hf₀.₉Mg₀.₁O₁.₃₈N₀.₃₅ on SiGe", "family": "amorphous insulators on silicon, germanium and other cubic channels", "design": {"channel": "SiGe", "host": "Hf", "guest": "Mg", "share": 0.1, "nitrogen": 0.2}, "what": "one cell of amorphous Hf₀.₉Mg₀.₁O₁.₃₈N₀.₃₅", "formula": "Hf36Mg4N14O55", "method": "Quenched from the melt with the learned potential PET-MAD, which also gave the vibrations, and relaxed with its cell in r²SCAN (our DFT code). The gap with vibrations is from one snapshot, so its difference from the gap at rest is noisy. A gap is at Γ. It passes over one filled level for every 20 anions, and up to as many empty ones that are spread over fewer than ten atoms. The optical permittivity is from r²SCAN in VASP.", "check_against_measurements": {"summary": "This method failed its check, against internal photoemission from one group on 12 channels and photoemission from seven groups on silicon. Between channels, a change in the insulator's conduction edge over the channel's valence edge was 0.68 eV off (root mean square), where 0.5 was allowed and predicting no change gives 0.70. A change of insulator was 0.69 eV off for electrons, against 0.64, and 0.87 for holes, against 0.92. Without silica, both were about twice as far off as predicting no change. Against internal photoemission, the conduction edges of insulators other than silica lay 0.5 eV too low on silicon, on average, and 0.5 eV too high on germanium. Barriers for holes were 0.7 eV too high on average, and Al₂O₃'s and HfO₂'s on silicon 0.9 to 2.3 eV too high. Nine of the alloy channels weren't compared, SiGe among them. The channel's gap, which the barrier for electrons subtracts, is unchecked, as are the density, the permittivity and the bonds.", "properties": {}}, "caveats": ["By our own rule, a cell is partly crystallised if its cations' strongest Bragg peak is over half a perfect crystal's. Glassy ones have 0.15 to 0.4 of it, and some lie between.", "The hybrid's gaps of these glasses can miss those of real films by about 2 eV either way. Silica's is 9.9 eV against a measured 8.9 (Afanas'ev and Stesmans, 2000)."], "quench_ps": 14.7, "partly_crystallised": true, "density_g_cm3": 8.79, "optical_permittivity_zz": 4.51, "gap_ev": {"r2scan": 3.697, "hse06": 4.583, "dielectric_dependent_pbe0": 5.1, "dielectric_dependent_pbe0_with_vibrations": 4.833}, "cations": {"Hf": {"anions_around": 6.111, "median_bond_angstrom": 2.125}, "Mg": {"anions_around": 5.0, "median_bond_angstrom": 2.06}}, "largest_force_left_ev_angstrom": 0.049, "structure_from_learned_potential": {"lattice_angstrom": [[11.307, 0.0, 0.0], [0.0, 11.307, 0.0], [0.0, 0.0, 11.307]], "sites_fractional": [["Hf", 0.8451, 0.1318, 0.6193], ["O", 0.0645, 0.3683, 0.5145], ["O", 0.5143, 0.6155, 0.3137], ["Hf", 0.1004, 0.5603, 0.0953], ["Hf", 0.4427, 0.3544, 0.7468], ["O", 0.6688, 0.6819, 0.1552], ["N", 0.7306, 0.8125, 0.9626], ["Hf", 0.5714, 0.9216, 0.9654], ["Mg", 0.0371, 0.0644, 0.8237], ["O", 0.1279, 0.7208, 0.6749], ["O", 0.6021, 0.9104, 0.7806], ["O", 0.7775, 0.736, 0.6573], ["N", 0.973, 0.4353, 0.0443], ["Hf", 0.707, 0.5686, 0.6944], ["N", 0.4075, 0.1067, 0.3685], ["Hf", 0.6887, 0.5552, 0.308], ["O", 0.4094, 0.1792, 0.798], ["Hf", 0.7441, 0.8437, 0.4772], ["O", 0.303, 0.2226, 0.0305], ["O", 0.5887, 0.7459, 0.5283], ["N", 0.4337, 0.8367, 0.3411], ["O", 0.7387, 0.5222, 0.5185], ["N", 0.2388, 0.0115, 0.1842], ["Hf", 0.8885, 0.429, 0.4743], ["Hf", 0.5515, 0.0003, 0.3147], ["O", 0.1418, 0.9536, 0.7199], ["Hf", 0.1124, 0.8034, 0.855], ["O", 0.6229, 0.3924, 0.366], ["N", 0.7758, 0.224, 0.1487], ["O", 0.3927, 0.7443, 0.639], ["N", 0.1257, 0.9508, 0.9569], ["Mg", 0.6232, 0.3522, 0.5321], ["Hf", 0.8146, 0.1353, 0.9926], ["Hf", 0.4113, 0.6807, 0.8172], ["Mg", 0.2876, 0.8979, 0.0355], ["Hf", 0.4719, 0.1687, 0.9747], ["Hf", 0.6469, 0.6468, 0.9771], ["O", 0.592, 0.9726, 0.4949], ["O", 0.0199, 0.0823, 0.2841], ["O", 0.2407, 0.7243, 0.4528], ["O", 0.5858, 0.6632, 0.7931], ["Hf", 0.9619, 0.6858, 0.3234], ["O", 0.9446, 0.7914, 0.7919], ["O", 0.0044, 0.5856, 0.4954], ["Hf", 0.2495, 0.8703, 0.2989], ["Hf", 0.7809, 0.8358, 0.1549], ["O", 0.3832, 0.5141, 0.8466], ["O", 0.4439, 0.341, 0.1792], ["O", 0.4875, 0.76, 0.9697], ["Hf", 0.0585, 0.0145, 0.114], ["Hf", 0.2944, 0.0348, 0.8098], ["O", 0.9249, 0.0894, 0.4716], ["Hf", 0.6094, 0.2849, 0.2275], ["O", 0.9916, 0.1758, 0.6912], ["N", 0.1164, 0.5817, 0.2773], ["Hf", 0.1326, 0.2942, 0.6767], ["O", 0.7505, 0.5361, 0.8813], ["O", 0.576, 0.8955, 0.1502], ["O", 0.783, 0.9618, 0.6248], ["O", 0.9359, 0.8079, 0.4908], ["Hf", 0.3999, 0.4366, 0.0357], ["Hf", 0.8685, 0.3818, 0.1835], ["O", 0.7741, 0.7094, 0.3617], ["O", 0.1783, 0.1789, 0.8241], ["N", 0.407, 0.9991, 0.9472], ["O", 0.0688, 0.8384, 0.2818], ["O", 0.1979, 0.1838, 0.5403], ["Hf", 0.3272, 0.1695, 0.2177], ["Hf", 0.2322, 0.8539, 0.5993], ["N", 0.8694, 0.9971, 0.1124], ["O", 0.83, 0.2789, 0.8828], ["O", 0.8929, 0.5273, 0.7036], ["O", 0.921, 0.2886, 0.3405], ["O", 0.6608, 0.1521, 0.3393], ["Hf", 0.0774, 0.2123, 0.4002], ["O", 0.1046, 0.6737, 0.9655], ["Hf", 0.7885, 0.8764, 0.7928], ["Hf", 0.8306, 0.0992, 0.2801], ["O", 0.789, 0.2885, 0.5601], ["Hf", 0.4295, 0.6823, 0.4547], ["N", 0.8706, 0.509, 0.3124], ["Hf", 0.9563, 0.691, 0.6349], ["O", 0.5069, 0.3395, 0.9249], ["O", 0.0237, 0.1718, 0.0279], ["N", 0.3677, 0.9852, 0.6412], ["O", 0.1951, 0.2655, 0.2895], ["Hf", 0.4794, 0.7359, 0.1825], ["O", 0.7001, 0.4426, 0.1599], ["O", 0.306, 0.7674, 0.1503], ["Hf", 0.1795, 0.5492, 0.4361], ["O", 0.4939, 0.5759, 0.0705], ["O", 0.5839, 0.443, 0.6811], ["O", 0.2835, 0.3738, 0.6809], ["N", 0.2226, 0.4463, 0.0444], ["Mg", 0.0163, 0.9453, 0.4138], ["O", 0.5072, 0.1288, 0.1554], ["N", 0.7516, 0.9364, 0.3182], ["Hf", 0.3713, 0.1395, 0.5348], ["O", 0.9117, 0.7196, 0.1581], ["O", 0.4858, 0.259, 0.588], ["Hf", 0.9007, 0.4321, 0.8749], ["O", 0.3484, 0.5241, 0.4643], ["O", 0.1848, 0.9484, 0.4591], ["O", 0.2927, 0.8121, 0.841], ["Hf", 0.1416, 0.299, 0.9733], ["O", 0.6425, 0.0922, 0.9572], ["O", 0.0682, 0.381, 0.8246], ["Hf", 0.5203, 0.8872, 0.6285], ["O", 0.8629, 0.0326, 0.8375]]}, "structure_after_r2scan": {"lattice_angstrom": [[11.461, -0.113, -0.084], [-0.113, 11.335, 0.263], [-0.084, 0.263, 11.058]], "sites_fractional": [["Hf", 0.8491, 0.1298, 0.6252], ["O", 0.069, 0.3761, 0.5111], ["O", 0.5169, 0.616, 0.3213], ["Hf", 0.1074, 0.5514, 0.0944], ["Hf", 0.4395, 0.3564, 0.7402], ["O", 0.6614, 0.6803, 0.1558], ["N", 0.7261, 0.8104, 0.9631], ["Hf", 0.5746, 0.921, 0.9604], ["Mg", 0.0405, 0.0651, 0.8325], ["O", 0.124, 0.7196, 0.6805], ["O", 0.6106, 0.9147, 0.7757], ["O", 0.7825, 0.7388, 0.6605], ["N", 0.9674, 0.445, 0.0404], ["Hf", 0.6948, 0.5785, 0.686], ["N", 0.4094, 0.0982, 0.3705], ["Hf", 0.6875, 0.5567, 0.3083], ["O", 0.4085, 0.1799, 0.7911], ["Hf", 0.7438, 0.8407, 0.4798], ["O", 0.3106, 0.2237, 0.026], ["O", 0.5923, 0.7293, 0.5437], ["N", 0.4359, 0.8336, 0.3479], ["O", 0.7362, 0.5253, 0.5115], ["N", 0.2373, 0.0144, 0.1866], ["Hf", 0.8887, 0.4342, 0.4795], ["Hf", 0.5536, 0.0008, 0.3127], ["O", 0.1421, 0.9545, 0.72], ["Hf", 0.1135, 0.8045, 0.8591], ["O", 0.6274, 0.3887, 0.3635], ["N", 0.7776, 0.2293, 0.1445], ["O", 0.3916, 0.7382, 0.6437], ["N", 0.1228, 0.9454, 0.9646], ["Mg", 0.6271, 0.3503, 0.5344], ["Hf", 0.816, 0.1385, 0.9915], ["Hf", 0.4021, 0.6779, 0.8305], ["Mg", 0.285, 0.9086, 0.0447], ["Hf", 0.4756, 0.1663, 0.9715], ["Hf", 0.6455, 0.6409, 0.9776], ["O", 0.5966, 0.9597, 0.4959], ["O", 0.0195, 0.0889, 0.282], ["O", 0.241, 0.7221, 0.4581], ["O", 0.5732, 0.6605, 0.7963], ["Hf", 0.9633, 0.6886, 0.3187], ["O", 0.9461, 0.7848, 0.8012], ["O", 0.004, 0.5905, 0.4962], ["Hf", 0.2569, 0.8728, 0.3074], ["Hf", 0.773, 0.8355, 0.1649], ["O", 0.3726, 0.5087, 0.8466], ["O", 0.4446, 0.3367, 0.1856], ["O", 0.4856, 0.7623, 0.9731], ["Hf", 0.0525, 0.9947, 0.1271], ["Hf", 0.2979, 0.0324, 0.8054], ["O", 0.9301, 0.0932, 0.4739], ["Hf", 0.6116, 0.2858, 0.2248], ["O", 0.997, 0.176, 0.6899], ["N", 0.1129, 0.5854, 0.2771], ["Hf", 0.1344, 0.2954, 0.6763], ["O", 0.7498, 0.5422, 0.8737], ["O", 0.5759, 0.8942, 0.1517], ["O", 0.792, 0.9591, 0.6196], ["O", 0.9359, 0.8086, 0.487], ["Hf", 0.3942, 0.4282, 0.0338], ["Hf", 0.8646, 0.391, 0.1816], ["O", 0.7745, 0.7182, 0.3516], ["O", 0.1835, 0.1779, 0.8251], ["N", 0.4092, 0.9969, 0.9474], ["O", 0.0682, 0.8524, 0.2729], ["O", 0.1972, 0.1849, 0.5422], ["Hf", 0.3276, 0.1709, 0.2193], ["Hf", 0.2355, 0.8485, 0.6087], ["N", 0.8641, 0.9989, 0.1163], ["O", 0.8259, 0.2815, 0.8696], ["O", 0.887, 0.5249, 0.6924], ["O", 0.9228, 0.2963, 0.3405], ["O", 0.663, 0.1526, 0.3409], ["Hf", 0.0747, 0.2171, 0.3998], ["O", 0.1417, 0.6677, 0.9654], ["Hf", 0.7956, 0.8743, 0.795], ["Hf", 0.8306, 0.1018, 0.2808], ["O", 0.7914, 0.2884, 0.5643], ["Hf", 0.4287, 0.6764, 0.4616], ["N", 0.8677, 0.5157, 0.3119], ["Hf", 0.9562, 0.6919, 0.636], ["O", 0.5064, 0.3399, 0.922], ["O", 0.0188, 0.1636, 0.0166], ["N", 0.3732, 0.9834, 0.6401], ["O", 0.1974, 0.2598, 0.2876], ["Hf", 0.4771, 0.7346, 0.1825], ["O", 0.6984, 0.4496, 0.1524], ["O", 0.3071, 0.7721, 0.157], ["Hf", 0.1761, 0.5478, 0.4407], ["O", 0.4838, 0.5721, 0.0674], ["O", 0.5767, 0.4491, 0.6722], ["O", 0.2827, 0.3797, 0.6731], ["N", 0.2189, 0.4306, 0.0546], ["Mg", 0.0211, 0.9497, 0.4182], ["O", 0.5098, 0.1285, 0.1558], ["N", 0.7464, 0.9418, 0.3203], ["Hf", 0.3682, 0.142, 0.5334], ["O", 0.9094, 0.7319, 0.1528], ["O", 0.4843, 0.2613, 0.5829], ["Hf", 0.8978, 0.4337, 0.8664], ["O", 0.3431, 0.5212, 0.4578], ["O", 0.1872, 0.9454, 0.4631], ["O", 0.2924, 0.8198, 0.8264], ["Hf", 0.1419, 0.2881, 0.9714], ["O", 0.6426, 0.0929, 0.9552], ["O", 0.0655, 0.3776, 0.8222], ["Hf", 0.519, 0.88, 0.6314], ["O", 0.8625, 0.0354, 0.8313]]}, "run_times": ["r²SCAN and HSE06 on the channel's crystal in our DFT code (8 atoms): 40 s on 16 vCPUs (AMD EPYC).", "melt, quench and vibrations of the glass with PET-MAD, 6 runs (109 atoms): 1,259 to 2,112 s each on 4 vCPUs (AMD EPYC, Intel Xeon).", "r²SCAN relaxation of the glass in our DFT code, 6 runs (109 atoms): 216 to 1,172 s each on 16 vCPUs (AMD EPYC, Intel Xeon).", "levels of the glass in our DFT code, once with HSE06 and twice with dielectric-dependent PBE0, 6 runs (109 atoms): 766 to 1,844 s each on 16 vCPUs (Intel Xeon).", "melt and quench of the insulator on the channel with PET-MAD, 10 runs (223 atoms): 515 to 1,084 s each on 16 vCPUs (AMD EPYC, Intel Xeon).", "r²SCAN relaxation of the stack in our DFT code, 10 runs (223 atoms): 177 to 612 s each on 16 vCPUs (AMD EPYC, Intel Xeon)."]}